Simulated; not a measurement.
{"material": "amorphous SiO₂/largely crystalline HfO₂ with an oxide layer of 75% Ca and 25% Zr", "family": "dipole layers between amorphous silica and largely crystalline hafnia", "design": {"dopant": "Ca", "codopant": "Zr", "share": 25}, "added_cations_1e14_per_cm2": {"Ca": 5.44, "Zr": 1.81}, "method": "Learned potentials made this structure. NEP89 quenched the two films, and PET-MAD relaxed them, and then, with every mass set to 25 u, melted the middle of the stack at 5000 K, held it at 3200 K for 4.5 ps, cooled it to 1400 K in 9 ps and then to 100 K, and relaxed it. r²SCAN at 500 eV (PAW, Γ point, dipole correction) then relaxed it for up to 12 steps, towards 0.12 eV/Å. Atoms tagged 0 stayed where the potentials put them, and those tagged 2 moved as one body. The undoped stacks' and crystalline oxides' values were calculated beforehand in the DFT code, with the same PAW files. A threshold shift is the vacuum step of a blank, which is the same stack with a layer of HfO₂, less this stack's.", "check_against_measurements": "This method missed its check: for six elements, differences between mean shifts were 0.32 V off, where 0.25 was allowed and predicting no change gives 0.44. That supports a large change's direction, and not its size. The other quantities are unchecked. No measured shift was compared for Ca. No measured shift was compared for Zr.", "limits": "There is no silicon channel, gate metal or fixed charge, and the layer was put at the interface by hand. The potentials have no explicit long-range electrostatics. PET-MAD's energies favour large dipoles more than r²SCAN's do, so it probably exaggerates differences between layers. The slab's free faces can set its gap. The melt's height is fixed by an assumed volume for each oxide, which the added thickness mostly repeats.", "note": "This is one small glass. Its step scatters from glass to glass by 0.6 to 1.2 V, depending on the layer, so only the mean of many is a prediction. A state's shares are as the DFT code divides it among the atoms, and another division would give other shares.", "zero_of_the_shifts": "The blank only adds HfO₂ to HfO₂, which should shift nothing, yet its vacuum step lies 0.26 ± 0.05 V from that of the stack with no layer, for an unknown cause. So the zero of these shifts is unsure by about that much, and those from the blank were mostly more negative than the measured ones.", "threshold_shift_of_all_cells_V": {"mean": -0.646, "standard_error": 0.07, "cells": 127, "mean_from_the_stack_with_no_layer": -0.382}, "r2SCAN": {"vacuum_step_hafnia_less_silica_eV": -0.766, "slab_gap_eV": 4.013, "highest_filled_state_shares": {"O": 0.94, "Si": 0.0, "Hf": 0.04, "Ca": 0.0, "Zr": 0.01}, "lowest_empty_state_shares": {"O": 0.42, "Si": 0.01, "Hf": 0.53, "Ca": 0.01, "Zr": 0.03}, "threshold_shift_V": -0.599, "largest_force_left_eV_per_angstrom": 0.094, "dopants": {"Ca": {"effective_coordination_number": 5.01, "oxygen_bond_angstrom": 2.37, "share_of_its_oxygens_on_Si": 0.86, "share_of_its_oxygens_on_Hf": 0.45}, "Zr": {"effective_coordination_number": 5.32, "oxygen_bond_angstrom": 2.067, "share_of_its_oxygens_on_Si": 0.42, "share_of_its_oxygens_on_Hf": 0.58}}, "Si_O_Si_bridges": 37, "oxygens_on_one_Si": 22, "O_O_bonds": 0}, "structure_from_the_learned_potentials": {"cell_angstrom": [10.5, 10.5, 29.0], "elements": "O O O O O Si Si O Si Si Si Si O O O O O O Si O O O Si O Si Si O Si Si O O O O O O Si O O O O Si O O O O Si Si Si O O O Si Si Si O O O O O O O Si O O O Si O O Si Si O O Hf O O O Hf Hf O O O O Hf O O Hf O O Hf O Hf O O O Hf O O O O O Hf Hf O O O O O O O Hf O O O O O O O Hf Hf Hf Hf O O O O O Hf O O Hf Hf O O Hf Hf O O Hf Hf O Hf Hf O O O O O Ca O O Ca O Ca Zr Ca O O O O Ca Zr Ca", "tags": "000111011101001011000011101100111010001100010100101011000010011110001111122112112121112111222211122221122222211211121122211122222212112112111221111111111111111111", "positions_angstrom": [[0.65, 7.372, 8.722], [7.923, 1.244, 8.951], [8.606, 9.774, 5.938], [1.472, 9.876, 18.01], [2.872, 0.999, 10.97], [7.999, 6.657, 10.094], [7.054, 9.508, 6.38], [7.023, 4.988, 15.886], [8.2, 2.813, 9.295], [5.413, 4.907, 15.81], [3.577, 5.791, 7.313], [3.037, 8.155, 11.539], [9.646, 9.429, 8.246], [1.666, 3.479, 5.386], [6.872, 6.847, 11.205], [0.365, 2.667, 7.484], [10.326, 3.937, 12.356], [2.184, 6.916, 10.964], [6.63, 6.561, 7.116], [2.725, 1.775, 7.007], [2.504, 6.864, 6.714], [7.392, 6.573, 8.56], [1.854, 1.256, 14.68], [0.628, 9.46, 10.514], [6.542, 2.803, 11.778], [6.426, 0.661, 8.688], [5.515, 0.378, 10.001], [10.106, 4.31, 10.829], [10.016, 9.482, 6.677], [9.395, 3.806, 5.613], [9.605, 2.93, 10.075], [9.052, 5.44, 10.358], [4.871, 10.433, 12.447], [0.58, 0.2, 6.494], [4.926, 2.379, 11.596], [1.262, 1.297, 7.497], [8.175, 3.65, 7.926], [7.003, 2.709, 5.687], [7.008, 3.307, 10.294], [3.52, 4.765, 11.321], [0.353, 3.848, 6.337], [1.536, 0.612, 8.926], [5.041, 6.431, 7.404], [1.673, 7.281, 17.881], [3.737, 4.37, 6.567], [8.226, 3.944, 16.233], [5.783, 1.675, 5.996], [3.136, 2.977, 6.002], [7.373, 1.524, 12.352], [4.432, 2.27, 5.269], [3.321, 0.545, 14.668], [7.929, 3.869, 6.34], [2.5, 5.464, 10.311], [2.016, 10.287, 10.2], [6.676, 9.743, 7.953], [6.801, 7.912, 6.211], [5.627, 1.62, 7.63], [6.175, 0.134, 5.554], [4.671, 6.104, 15.042], [0.434, 5.36, 6.954], [0.163, 8.031, 6.261], [10.257, 8.55, 9.461], [3.18, 9.147, 10.206], [6.496, 3.893, 12.934], [4.47, 7.812, 12.243], [0.928, 6.899, 7.167], [2.892, 5.455, 8.744], [7.207, 5.324, 6.229], [4.513, 0.867, 11.22], [7.141, 9.396, 15.625], [8.962, 8.001, 10.261], [6.659, 0.386, 16.252], [6.282, 1.273, 18.027], [1.537, 0.097, 21.718], [10.281, 8.202, 23.728], [6.374, 6.937, 19.976], [8.195, 3.856, 19.582], [3.284, 1.514, 22.202], [8.446, 5.651, 18.661], [10.269, 1.708, 20.12], [6.786, 0.144, 23.673], [4.668, 7.405, 18.148], [10.282, 6.762, 22.205], [8.736, 9.491, 15.301], [6.328, 4.198, 19.708], [10.29, 9.586, 16.688], [5.033, 7.877, 21.914], [6.155, 9.193, 14.324], [1.446, 8.312, 19.615], [9.29, 0.431, 17.654], [5.034, 9.35, 23.303], [8.545, 5.349, 21.719], [3.284, 0.145, 23.674], [8.53, 7.875, 21.917], [3.081, 0.512, 18.576], [6.904, 8.177, 16.673], [7.271, 1.604, 19.79], [6.78, 8.203, 23.731], [5.033, 2.628, 21.911], [6.785, 5.393, 23.674], [5.034, 4.1, 23.302], [1.576, 3.162, 19.826], [7.325, 9.274, 19.291], [10.286, 5.394, 23.678], [3.284, 5.395, 23.676], [3.284, 8.205, 23.729], [8.545, 0.097, 21.719], [1.536, 5.347, 21.719], [10.286, 0.143, 23.676], [0.061, 5.891, 18.036], [3.012, 1.648, 20.158], [8.534, 2.626, 21.916], [1.858, 2.229, 18.007], [0.203, 6.659, 19.936], [9.581, 7.776, 17.515], [1.533, 7.875, 21.918], [4.492, 2.037, 17.731], [3.326, 6.802, 16.735], [3.282, 6.765, 22.204], [6.781, 6.764, 22.205], [1.534, 9.35, 23.304], [3.121, 4.269, 19.214], [2.051, 5.14, 16.765], [5.04, 10.268, 18.537], [5.038, 0.101, 21.718], [10.286, 2.953, 23.726], [8.534, 9.349, 23.304], [6.782, 2.954, 23.727], [1.537, 2.626, 21.914], [1.536, 4.099, 23.303], [7.708, 7.549, 18.336], [3.286, 2.953, 23.728], [9.655, 4.655, 16.486], [4.79, 5.465, 19.467], [6.783, 1.516, 22.203], [10.458, 4.049, 19.004], [4.736, 5.022, 17.34], [8.537, 4.099, 23.303], [5.007, 8.612, 19.76], [3.089, 8.317, 15.55], [3.176, 3.476, 16.927], [10.285, 1.512, 22.202], [5.035, 5.35, 21.717], [3.457, 6.915, 20.19], [1.18, 1.536, 13.257], [3.162, 9.413, 19.911], [1.128, 4.566, 10.284], [10.428, 2.384, 16.87], [2.028, 2.692, 15.448], [7.834, 3.084, 17.648], [6.16, 1.881, 14.415], [8.393, 2.746, 15.162], [5.277, 5.695, 12.488], [8.97, 0.106, 19.663], [9.443, 2.114, 13.243], [10.241, 9.222, 19.987], [2.352, 8.995, 12.733], [0.724, 0.461, 15.565], [4.805, 3.451, 15.428], [2.135, 3.109, 12.057], [3.926, 9.231, 14.018], [6.571, 8.994, 11.978]]}, "structure_after_r2SCAN": {"cell_angstrom": [10.5, 10.5, 29.0], "elements": "O O O O O Si Si O Si Si Si Si O O O O O O Si O O O Si O Si Si O Si Si O O O O O O Si O O O O Si O O O O Si Si Si O O O Si Si Si O O O O O O O Si O O O Si O O Si Si O O Hf O O O Hf Hf O O O O Hf O O Hf O O Hf O Hf O O O Hf O O O O O Hf Hf O O O O O O O Hf O O O O O O O Hf Hf Hf Hf O O O O O Hf O O Hf Hf O O Hf Hf O O Hf Hf O Hf Hf O O O O O Ca O O Ca O Ca Zr Ca O O O O Ca Zr Ca", "tags": "000111011101001011000011101100111010001100010100101011000010011110001111122112112121112111222211122221122222211211121122211122222212112112111221111111111111111111", "positions_angstrom": [[0.65, 7.372, 8.722], [7.923, 1.244, 8.951], [8.606, 9.774, 5.938], [1.348, 9.357, 17.764], [2.888, 0.901, 10.986], [8.024, 6.593, 10.081], [7.054, 9.508, 6.38], [6.892, 4.485, 15.76], [8.153, 2.813, 9.297], [5.292, 4.386, 15.579], [3.577, 5.791, 7.313], [2.95, 8.03, 11.41], [9.646, 9.429, 8.246], [1.666, 3.479, 5.386], [6.886, 6.733, 11.177], [0.365, 2.667, 7.484], [10.402, 3.912, 12.366], [2.083, 6.771, 10.929], [6.63, 6.561, 7.116], [2.725, 1.775, 7.007], [2.504, 6.864, 6.714], [7.392, 6.573, 8.56], [1.657, 0.846, 14.46], [0.581, 9.457, 10.51], [6.513, 2.762, 11.73], [6.426, 0.661, 8.688], [5.498, 0.349, 9.988], [10.135, 4.253, 10.835], [10.016, 9.482, 6.677], [9.395, 3.806, 5.613], [9.514, 2.881, 10.163], [9.101, 5.401, 10.343], [4.889, 10.353, 12.463], [0.58, 0.2, 6.494], [4.9, 2.313, 11.651], [1.262, 1.297, 7.497], [8.175, 3.65, 7.926], [7.003, 2.709, 5.687], [6.901, 3.287, 10.22], [3.484, 4.654, 11.323], [0.353, 3.848, 6.337], [1.536, 0.612, 8.926], [5.041, 6.431, 7.404], [1.55, 6.786, 17.622], [3.737, 4.37, 6.567], [8.107, 3.444, 16.045], [5.783, 1.675, 5.996], [3.136, 2.977, 6.002], [7.333, 1.432, 12.177], [4.432, 2.27, 5.269], [3.144, 0.178, 14.581], [7.929, 3.869, 6.34], [2.474, 5.329, 10.292], [1.986, 10.254, 10.193], [6.676, 9.743, 7.953], [6.801, 7.912, 6.211], [5.627, 1.62, 7.63], [6.175, 0.134, 5.554], [4.572, 5.609, 14.823], [0.434, 5.36, 6.954], [0.163, 8.031, 6.261], [10.238, 8.534, 9.456], [3.081, 9.045, 10.1], [6.567, 3.856, 12.863], [4.407, 7.694, 12.057], [0.928, 6.899, 7.167], [2.892, 5.455, 8.744], [7.207, 5.324, 6.229], [4.515, 0.802, 11.24], [7.053, 8.881, 15.409], [8.943, 7.964, 10.241], [6.56, -0.144, 16.05], [6.143, 0.736, 17.82], [1.41, -0.481, 21.472], [10.154, 7.624, 23.482], [6.244, 6.37, 19.736], [8.119, 3.32, 19.384], [3.157, 0.935, 21.956], [8.354, 5.116, 18.462], [10.116, 1.178, 19.871], [6.658, -0.435, 23.427], [4.57, 6.894, 17.898], [10.155, 6.184, 21.959], [8.636, 8.957, 15.07], [6.239, 3.642, 19.47], [10.192, 9.056, 16.432], [4.906, 7.298, 21.668], [6.077, 8.749, 14.096], [1.322, 7.782, 19.381], [9.172, -0.138, 17.423], [4.906, 8.772, 23.057], [8.417, 4.77, 21.473], [3.156, -0.434, 23.428], [8.403, 7.296, 21.671], [2.968, -0.029, 18.325], [6.785, 7.634, 16.404], [7.128, 1.022, 19.583], [6.652, 7.624, 23.485], [4.906, 2.05, 21.665], [6.658, 4.814, 23.428], [4.906, 3.521, 23.056], [1.452, 2.601, 19.594], [7.213, 8.695, 19.034], [10.159, 4.815, 23.432], [3.156, 4.816, 23.43], [3.157, 7.626, 23.483], [8.417, -0.482, 21.473], [1.409, 4.768, 21.473], [10.158, -0.436, 23.43], [-0.046, 5.374, 17.789], [2.886, 1.092, 19.913], [8.407, 2.047, 21.67], [1.738, 1.69, 17.76], [0.099, 6.115, 19.694], [9.448, 7.245, 17.275], [1.406, 7.297, 21.672], [4.373, 1.511, 17.483], [3.226, 6.316, 16.507], [3.155, 6.186, 21.958], [6.654, 6.185, 21.959], [1.407, 8.771, 23.058], [2.994, 3.712, 18.968], [1.972, 4.65, 16.517], [4.929, 9.734, 18.318], [4.911, -0.478, 21.472], [10.158, 2.374, 23.48], [8.407, 8.77, 23.058], [6.655, 2.376, 23.481], [1.409, 2.047, 21.668], [1.409, 3.52, 23.057], [7.576, 6.98, 18.072], [3.159, 2.375, 23.482], [9.537, 4.159, 16.256], [4.68, 4.887, 19.235], [6.656, 0.937, 21.957], [10.357, 3.513, 18.75], [4.608, 4.494, 17.106], [8.41, 3.52, 23.057], [4.884, 8.059, 19.531], [3.063, 7.87, 15.341], [3.039, 2.96, 16.702], [10.158, 0.934, 21.956], [4.908, 4.771, 21.471], [3.346, 6.348, 19.943], [1.043, 1.211, 13.022], [3.046, 8.865, 19.659], [1.126, 4.412, 10.204], [10.257, 1.843, 16.709], [1.809, 2.299, 15.208], [7.779, 2.545, 17.446], [6.099, 1.374, 14.215], [8.247, 2.267, 14.948], [5.284, 5.606, 12.45], [8.825, -0.461, 19.416], [9.386, 2.021, 13.013], [10.126, 8.689, 19.765], [2.288, 8.833, 12.636], [0.551, 0.006, 15.319], [4.677, 2.942, 15.164], [2.138, 3.064, 12.308], [3.868, 8.937, 13.908], [6.526, 8.855, 11.822]]}, "run_times": ["melt and quench of 2 cells with the learned potential PET-MAD, 64 runs (162 atoms): 1,955 to 5,903 s each on 4 vCPUs (AMD EPYC, Intel Xeon).", "r²SCAN relaxation, 127 runs (162 atoms): 81 to 926 s each on 16 vCPUs (AMD EPYC, Intel Xeon).", "HSE06 single point, 4 runs (162 atoms): 489 to 983 s each on 16 vCPUs (AMD EPYC, Intel Xeon)."]}